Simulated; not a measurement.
{"formula": "Ca4Zn3Ga", "space_group": "R-3m", "property": "plasma frequency and Fermi velocity", "method": {"name": "r²SCAN", "program": "The DFT code and BoltzTraP2 26.3.1", "known_error": "In our tests on 28 metals, its plasma frequencies missed the measured ones by 13% in the median and were mostly too high, most of all in the magnets Fe and FeSn, at 1.7 and 2.6 times the measured."}, "notes": ["BoltzTraP2 interpolated the bands from 826 irreducible k-points. The sums over the Fermi surface are at 300 K, without spin–orbit coupling. The plasma frequency is Drude's, unscreened. All electrons are taken to have one mean free path λ, which isn't calculated. Correlations that make electrons heavier are left out."], "structure": {"cell": {"a": 5.16, "c": 25.363}, "sites": [["Ca", "6c", 0, 0, 0.1255], ["Ca", "6c", 0, 0, 0.3755], ["Zn", "3a", 0, 0, 0], ["Zn", "6c", 0, 0, 0.2508], ["Ga", "3b", 0, 0, 0.5]], "relaxed_in": "r²SCAN", "starting_structure": "a calculated one from the Alexandria database"}, "values": {"plasma_frequency_eV": 5.61, "rms_fermi_velocity_1e5_m_per_s": 6.93, "resistivity_times_mean_free_path_1e-16_ohm_m2": 11.4, "lowest_plasma_frequency_eV": 5.6, "highest_plasma_frequency_eV": 5.61, "resistivity_times_mean_free_path_along_best_axis_1e-16_ohm_m2": 11.4, "resistivity_times_mean_free_path_along_worst_axis_1e-16_ohm_m2": 11.4}, "ground_state": {"method": "r²SCAN", "program": "dft", "energy_above_hull_meV_per_atom": 39, "magnetic_order": "none"}, "notes_on_the_results": {"notes": ["The plasma frequency is 5.60 eV in the ab plane and 5.61 along c, with a root mean square of 5.61. On their own k-mesh, these sums have 0.61 states per eV and atom at the Fermi level."]}, "run_times": {"this_property": ["r²SCAN single point with band energies (8 atoms, 256 k-points, bands at 48 k-points): 14 s on 4 vCPUs (AMD EPYC).", "r²SCAN single point with band energies, 6 runs (8 atoms, 256 k-points): from 8 s (bands at 290 k-points) to 13 s (bands at 826 k-points) on 16 vCPUs (AMD EPYC), summing to 63 s.", "BoltzTraP2, band interpolation and Boltzmann transport, 4 runs (8 atoms, 4 bands): from 8 s (48 irreducible k-points) to 10 s (826 irreducible k-points) on 4 vCPUs (AMD EPYC), summing to 37 s.", "Together these used 20 vCPU-minutes."]}}